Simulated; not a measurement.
{"step": "CH3C(CH2)NH2* → CH2C(CH2)NH2* + H*", "face": "CoSi₂(111)", "about": "Part of a network of reactions for the thermal atomic layer deposition of CoSi2 on itself. The slab was cut from the crystal at rev-vdW-DF2's lattice (a = 5.349 Å), and is 10.7 Å thick, with its lowest 50% of atoms held and Si outermost. In rev-vdW-DF2 it had the lowest surface energy of 18 endings of 9 low-index faces that aren't polar, each in its smallest cell, at chemical potentials midway between those of the film's equilibria with its two neighbouring solids. In rev-vdW-DF2's tests of this slab with Cl, CO and an adatom, a finer k-mesh than the energies' moved an energy of adsorption by up to 0.02 eV (1.6%), a wider cell (where the site was the same) by 0.01 eV (1.2%), and more held layers by 0.09 eV (7.5%), where the percentages are of those energies' mean size.", "method": "Plane-wave PAW DFT in our DFT code. rev-vdW-DF2 made the structures and vibrations, from starts that learned potentials proposed, and r²SCAN+rVV10, optB88-vdW and RPBE are single points on those structures. optB88-vdW is close kin to rev-vdW-DF2, so their agreement shows little, and RPBE has no dispersion, so it binds large fragments too weakly. A star marks what is adsorbed. Each fragment is alone in its cell on a clean face, where a film that grows is crowded and rough. Energies are electronic, with no zero-point energy unless they say so. The slab is Co36Si72, with its lowest 54 atoms held, in a cell of 1.12 nm² by 27.5 Å, with a dipole correction. Its k-mesh is 2×2 shifted for structures and 3×3 shifted for energies, which are extrapolated from a Gaussian smearing of 0.2 eV. Each energy had a search for lower electronic states. rev-vdW-DF2's also tested for a magnet, and the other methods have spin only where it found one. Wavenumbers are with the slab held still, so by the reduced mass the stretch of a bond to one of its atoms is too low, by up to about half where that atom is much the lighter. Reactants and products are each at their lowest found, and apart, from runs that aren't among those timed here. Free molecules and solids were relaxed in rev-vdW-DF2 too, in cells and meshes of their own, and each method has one cutoff for them and the slab. Atoms count as bonded within 1.22 times the sum of their covalent radii plus 0.1 Å, and hollows of different stacking aren't told apart.", "search": "The learned potential PET-MAD began 18 scans and 40 guesses with the bonds half made, and refined the lowest, which it also tried at 24 other places. Another learned potential climbed from 32 copies of the lowest tops. DFT tried 2 of the lowest paths, and a lower one may exist. Moves between sites and conformers are taken to be faster than the step. One calculator jumped between all these structures, which is the likely cause of any warning on its trajectory's energy.", "known_errors": ["Against 15 barriers of small molecules on Ru, Rh, Ir and NiAl, derived from measurements (three are those of functionals that match molecular beams, one of them RPBE), the mean absolute error was 0.41 eV (46% of the mean size) in rev-vdW-DF2, 0.50 (55%) in r²SCAN+rVV10, 0.35 (39%) in optB88-vdW and 0.16 (18%) in RPBE. On average rev-vdW-DF2 put the 7 from the gas 0.56 eV (77%) too low, the 5 splittings on the surface 0.29 eV (31%) too low and the 3 recombinations 0.28 eV (22%) too high. In rev-vdW-DF2, 29 differences between them of over 0.2 eV (0.87 on average) were 58% off, and 86% had the right sign. So rev-vdW-DF2 missed our pass mark (0.2 eV and 25%, with differences under 50% off and 85% right in sign). RPBE met it. Trends between faces are barely tested. No measured case had a halogen, a precursor or a large ligand, or was on Mo or a silicide.", "A random 162 steps were searched again on PET-MAD alone, about three times as hard and from another seed. In rev-vdW-DF2 its top was over 0.1 eV lower (about 14% of a typical barrier) in 24, and that much higher in 11. Only 10 of the lower ones were converged saddles that lead to the products, and those were at most 0.5 eV lower.", "As a test of the program alone, VASP made r²SCAN+rVV10 single points on the same structures for 1099 steps of smaller fragments without spin. Its barriers differed from our DFT code's by a mean 0.004 eV (0.6% of their mean size), and by at most 0.03."], "outcome": "The top is a saddle that was converged on DFT's forces, with a negative curvature along its mode. DFT relaxations from its two sides gave the structures before and after it. Those could stop at 0.05 eV/Å, so either may be a shelf and no true minimum.", "top_above_the_reactants_eV": {"rev-vdW-DF2": 0.8, "r²SCAN+rVV10": 0.82, "optB88-vdW": 0.84, "RPBE": 0.92, "range": "0.12 eV, 14% of their mean size (0.04 eV without RPBE)"}, "top_above_the_free_molecule_eV": {"rev-vdW-DF2": -0.37, "r²SCAN+rVV10": -0.59, "optB88-vdW": -0.32, "RPBE": 0.56, "range": "1.15 eV, 250% of their mean size (0.27 eV without RPBE)", "signs": "differ, but only by RPBE's"}, "reaction_energy_eV": {"rev-vdW-DF2": -0.12, "r²SCAN+rVV10": -0.3, "optB88-vdW": -0.07, "RPBE": 0.11, "range": "0.41 eV, 273% of their mean size (0.23 eV without RPBE)", "signs": "differ, but only by RPBE's"}, "rates": {"about": "By transition-state theory, at kT/h over the highest in free energy of the top and the two sides, with no tunnelling, diffusion or count of equivalent paths. Where two fragments meet, a constant is per site, and is to be multiplied by both coverages. The adsorbate's atoms vibrate harmonically on a rigid slab, with imaginary modes and those under 50 cm⁻¹ raised to that, which understates the entropy of what is loosely bound.", "°C": [200, 300, 400], "forward": {"rev-vdW-DF2_zero_point_change_to_the_top_eV": -0.2, "rev-vdW-DF2_prefactor_over_the_top_at_300_°C_per_s": "1.8e+12", "log10_rate_constant_per_s": {"rev-vdW-DF2": [5.8, 7.0, 7.8], "r²SCAN+rVV10": [5.5, 6.7, 7.6], "optB88-vdW": [5.3, 6.6, 7.5], "RPBE": [4.4, 5.9, 6.9], "range": [1.4, 1.1, 0.9], "range_without_RPBE": [0.5, 0.4, 0.3]}}, "backward": {"rev-vdW-DF2_zero_point_change_to_the_top_eV": -0.09, "rev-vdW-DF2_prefactor_over_the_top_at_300_°C_per_s": "4.6e+13", "log10_rate_constant_per_s": {"rev-vdW-DF2": [4.7, 6.4, 7.5], "r²SCAN+rVV10": [2.6, 4.6, 6.0], "optB88-vdW": [4.9, 6.5, 7.6], "RPBE": [5.8, 7.3, 8.3], "range": [3.2, 2.7, 2.3], "range_without_RPBE": [2.3, 1.9, 1.6]}}, "from_the_gas": {"about": "Of an ideal gas that is trapped at every collision, and then either leaves or takes this step, on 15 sites a nm².", "collisions_per_site_and_s_at_10_Pa": [11000.0, 9700.0, 9000.0], "log10_chance_per_collision": {"rev-vdW-DF2": [-0.2, -0.6, -1.1], "r²SCAN+rVV10": [0.0, 0.0, -0.1], "optB88-vdW": [-0.4, -1.0, -1.4], "RPBE": [-9.6, -8.7, -8.0], "range": [9.6, 8.7, 7.9], "range_without_RPBE": [0.4, 1.0, 1.3]}}}, "in_rev-vdW-DF2": {"apart": {"CH3C(CH2)NH2*": "C to 1 Si", "CH2C(CH2)NH2*": "C to 1 Si (×2)", "H*": "H to 1 Co and 1 Si"}, "along_the_path": {"before": {"eV_against_the_top_on_the_structures_mesh": -0.8, "parting_C5–H7_Å": 1.1, "bonded": "C to 1 Si"}, "top": {"eV_against_the_top_on_the_structures_mesh": 0.0, "parting_C5–H7_Å": 1.64, "bonded": "C to 1 Si; H to 1 Co"}, "after": {"eV_against_the_top_on_the_structures_mesh": -0.51, "parting_C5–H7_Å": 2.73, "bonded": "C to 1 Si; H to 1 Co and 1 Si; N to 1 Si"}}, "at_the_top": {"bonds_to_the_slab_Å": {"C1–Si(s)": [1.98], "H7–Co(s)": [1.79]}, "own_bonds_Å": {"C1–C4": 1.47, "C4–C5": 1.39, "C4–N9": 1.36}, "bader_charge_e": -0.4, "bader_charges_e": {"C1": -0.53, "C4": 0.47, "C5": -0.09, "N9": -1.11}, "work_function_eV": {"clean": 5.15, "with_it": 4.41}, "d_band_centre_of_the_bonded_atoms_when_clean_eV": -1.26, "largest_move_of_a_slab_atom_Å": 0.08, "wavenumbers_cm-1": "979i 62 82 104 135 249 385 417 444 467 491 557 639 744 792 856 894 971 981 1028 1058 1090 1359 1402 1421 1513 1602 2970 3033 3042 3133 3416 3538", "structure_Å": "C1 0.00 0.00 2.04; H2 0.98 -0.42 2.29; H3 -0.79 -0.73 2.26; C4 -0.27 1.31 2.64; C5 -1.58 1.78 2.70; H6 -2.39 1.05 2.79; H7 -1.81 1.90 1.08; H8 -1.79 2.78 3.09; N9 0.79 2.12 2.89; H10 0.64 3.11 3.06; H11 1.69 1.88 2.48; Si(s) -0.03 0.19 0.06; Co(s) -1.94 1.35 -0.62"}}, "notes": ["No barrier was sought between the gas and its adsorbed state."], "run_times": ["a search for a fragment's poses with the learned potential PET-MAD (119 atoms): 1,142 s on 16 vCPUs (AMD EPYC).", "a search for a step's saddles with the learned potential PET-MAD (119 atoms): 1,276 s on 16 vCPUs (AMD EPYC).", "rev-vdW-DF2 search for a saddle and its ends in our DFT code, with the learned potential PET-MAD choosing the steps (119 atoms): 1,463 s on 16 vCPUs (AMD EPYC).", "rev-vdW-DF2 relaxation of a slab in our DFT code (108 atoms): 32 s on 16 vCPUs (AMD EPYC).", "rev-vdW-DF2 single point on a slab in our DFT code, with a search for lower electronic states, 3 runs (108 to 119 atoms): 19 to 312 s each on 16 vCPUs (AMD EPYC).", "r²SCAN+rVV10 single point on a slab in our DFT code, with a search for lower electronic states, 2 runs (108 to 119 atoms): 115 to 230 s each on 16 vCPUs (AMD EPYC).", "optB88-vdW single point on a slab in our DFT code, with a search for lower electronic states, 2 runs (108 to 119 atoms): 45 to 64 s each on 16 vCPUs (AMD EPYC).", "RPBE single point on a slab in our DFT code, with a search for lower electronic states, 2 runs (108 to 119 atoms): 34 to 40 s each on 16 vCPUs (AMD EPYC).", "searches for saddles and their ends with a learned potential, and not DFT (119 atoms): 16 s on one shared H100.", "rev-vdW-DF2 force constants of an adsorbate by finite differences in our DFT code, 2 runs (119 atoms): 455 to 573 s each on 16 vCPUs (AMD EPYC)."]}